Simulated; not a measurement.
{"material": "amorphous SiO₂/largely crystalline HfO₂ with an oxide layer of 75% Pm and 25% Mg", "family": "dipole layers between amorphous silica and largely crystalline hafnia", "design": {"dopant": "Pm", "codopant": "Mg", "share": 25}, "added_cations_1e14_per_cm2": {"Mg": 1.81, "Pm": 5.44}, "method": "Learned potentials made this structure. NEP89 quenched the two films, and PET-MAD relaxed them, and then, with every mass set to 25 u, melted the middle of the stack at 5000 K, held it at 3200 K for 4.5 ps, cooled it to 1400 K in 9 ps and then to 100 K, and relaxed it. r²SCAN in our DFT code at 500 eV (PAW, Γ point, dipole correction) then relaxed it for up to 12 steps, towards 0.12 eV/Å. Atoms tagged 0 stayed where the potentials put them, and those tagged 2 moved as one body. The undoped stacks' and crystalline oxides' values were calculated beforehand in our DFT code, with the same PAW files. A threshold shift is the vacuum step of a blank, which is the same stack with a layer of HfO₂, less this stack's. The learned potential is poor for open 4f shells, so it melted La in place of Pm, and only the DFT relaxation tells the two apart. There Pm is trivalent, with its 4f electrons held in the core, so their levels are left out of the gap.", "check_against_measurements": "This method missed its check: for six elements, differences between mean shifts were 0.32 V off, where 0.25 was allowed and predicting no change gives 0.44. That supports a large change's direction, and not its size. The other quantities are unchecked. No measured shift was compared for Pm.", "limits": "There is no silicon channel, gate metal or fixed charge, and the layer was put at the interface by hand. The potentials have no explicit long-range electrostatics. PET-MAD's energies favour large dipoles more than r²SCAN's do, so it probably exaggerates differences between layers. The slab's free faces can set its gap. The melt's height is fixed by an assumed volume for each oxide, which the added thickness mostly repeats.", "note": "This is one small glass. Its step scatters from glass to glass by 0.6 to 1.2 V, depending on the layer, so only the mean of many is a prediction. A state's shares are as our DFT code divides it among the atoms, and another division would give other shares.", "caution": "Some of these results are doubtful; see the notes after them.", "zero_of_the_shifts": "The blank only adds HfO₂ to HfO₂, which should shift nothing, yet its vacuum step lies 0.26 ± 0.05 V from that of the stack with no layer, for an unknown cause. So the zero of these shifts is unsure by about that much, and those from the blank were mostly more negative than the measured ones.", "threshold_shift_of_all_cells_V": {"mean": -0.619, "standard_error": 0.078, "cells": 128, "mean_from_the_stack_with_no_layer": -0.355}, "r2SCAN": {"vacuum_step_hafnia_less_silica_eV": -1.782, "slab_gap_eV": 3.803, "highest_filled_state_shares": {"O": 0.95, "Si": 0.02, "Hf": 0.0, "Mg": 0.0, "Pm": 0.03}, "lowest_empty_state_shares": {"O": 0.42, "Si": 0.0, "Hf": 0.57, "Mg": 0.0, "Pm": 0.01}, "threshold_shift_V": 0.142, "largest_force_left_eV_per_angstrom": 0.05, "dopants": {"Mg": {"effective_coordination_number": 4.53, "oxygen_bond_angstrom": 2.005, "share_of_its_oxygens_on_Si": 0.6, "share_of_its_oxygens_on_Hf": 0.6}, "Pm": {"effective_coordination_number": 4.9, "oxygen_bond_angstrom": 2.343, "share_of_its_oxygens_on_Si": 0.67, "share_of_its_oxygens_on_Hf": 0.44}}, "Si_O_Si_bridges": 39, "oxygens_on_one_Si": 18, "O_O_bonds": 0}, "HSE06_on_that_structure": {"vacuum_step_hafnia_less_silica_eV": -1.943, "slab_gap_eV": 4.806}, "structure_from_the_learned_potentials": {"cell_angstrom": [10.5, 10.5, 29.0], "elements": "O O Si O Si O Si O O O O Si O Si O O Si O O O O O O Si O O O O Si O O O Si Si Si O O Si O O Si O Si O O Si Si O O Si O Si Si O Si Si O O O O O O O O O O O Si O O Si Si O O Hf Hf O O O Hf Hf O O O O Hf Hf O Hf O Hf Hf O O O O O O O Hf Hf O O O O O O O O O Hf Hf O O O Hf Hf O O Hf O Hf O O O O Hf O Hf Hf O Hf Hf O O O O O Hf O Hf O O O O Mg O O Mg Pm O Pm O Pm O O Pm O O Pm O O Pm", "tags": "0000110011101101010100000011000010000101101100111010111101000110010010101112212211121221222121112122111121111221121212222122211122211222121212211111111111111111111", "positions_angstrom": [[2.664, 7.051, 7.448], [5.564, 3.476, 7.92], [6.219, 0.589, 6.95], [2.446, 10.055, 8.86], [9.921, 8.472, 16.47], [7.604, 9.233, 12.677], [6.163, 3.412, 6.419], [1.375, 8.033, 5.416], [5.457, 0.471, 12.481], [7.063, 6.226, 10.251], [4.569, 5.712, 11.972], [8.824, 4.387, 7.237], [0.011, 9.466, 15.369], [10.485, 1.22, 10.797], [7.292, 1.156, 8.062], [2.886, 7.783, 12.028], [5.41, 6.345, 5.926], [4.067, 7.111, 9.786], [6.736, 7.254, 5.616], [0.242, 10.314, 10.062], [0.376, 8.959, 7.667], [8.032, 5.595, 7.917], [9.531, 3.603, 8.478], [0.558, 3.048, 8.5], [3.46, 4.846, 8.498], [6.916, 9.828, 6.215], [9.294, 7.232, 9.941], [9.947, 6.952, 15.814], [0.179, 8.973, 6.069], [4.008, 6.889, 5.232], [3.392, 2.081, 8.52], [5.607, 4.732, 5.602], [4.076, 4.129, 11.891], [7.649, 8.38, 6.407], [3.836, 6.4, 8.375], [9.908, 4.815, 6.097], [5.872, 1.86, 5.953], [5.604, 1.83, 13.414], [5.21, 6.528, 7.524], [1.4, 8.016, 9.901], [9.47, 4.262, 13.685], [7.77, 8.082, 8.018], [4.289, 7.237, 11.377], [1.332, 5.767, 11.06], [9.162, 8.438, 5.77], [3.307, 0.58, 7.897], [8.029, 6.814, 9.041], [5.272, 3.315, 12.681], [0.794, 2.624, 10.082], [0.934, 4.253, 5.991], [4.386, 3.634, 10.384], [4.21, 3.451, 8.784], [7.431, 1.099, 9.716], [0.035, 8.354, 18.014], [1.044, 9.313, 9.084], [6.33, 9.734, 11.838], [0.987, 2.714, 5.37], [6.57, 2.323, 10.247], [1.383, 4.032, 7.521], [1.86, 5.415, 5.358], [4.829, 0.07, 7.646], [2.654, 3.678, 12.449], [4.398, 1.764, 14.513], [2.594, 0.757, 6.442], [7.766, 3.491, 6.438], [8.918, 1.454, 10.39], [0.278, 0.039, 5.562], [2.464, 6.873, 5.828], [5.389, 8.372, 11.706], [0.528, 1.597, 7.751], [1.434, 7.298, 11.33], [1.073, 1.298, 6.221], [5.862, 7.331, 16.047], [5.104, 4.992, 17.952], [8.934, 5.197, 19.629], [2.428, 8.7, 23.348], [0.958, 8.703, 21.954], [4.319, 9.091, 17.515], [8.928, 8.711, 21.747], [2.43, 1.698, 23.347], [1.23, 6.769, 18.77], [1.564, 3.987, 16.34], [9.819, 2.189, 17.749], [1.282, 10.451, 23.768], [3.026, 7.317, 19.416], [2.429, 5.196, 23.345], [10.346, 3.449, 22.232], [4.75, 3.388, 20.028], [7.683, 5.201, 23.332], [3.727, 6.948, 23.717], [5.092, 6.95, 22.242], [4.179, 0.439, 16.057], [3.726, 10.449, 23.723], [7.254, 1.442, 18.3], [1.909, 1.9, 19.026], [8.012, 6.594, 18.594], [8.929, 1.7, 21.75], [2.9, 6.323, 14.724], [0.961, 5.198, 21.949], [5.09, 10.45, 22.244], [4.049, 5.382, 19.565], [2.16, 4.881, 19.074], [6.128, 0.136, 15.916], [2.092, 7.043, 16.968], [3.675, 8.704, 21.762], [9.667, 2.989, 14.666], [2.186, 0.789, 15.469], [8.247, 5.327, 13.883], [4.639, 0.001, 20.128], [6.204, 8.701, 21.948], [5.093, 3.449, 22.241], [3.703, 1.69, 19.618], [10.168, 3.44, 20.055], [6.206, 1.698, 21.955], [5.324, 6.844, 20.188], [10.348, 6.95, 22.23], [4.726, 8.631, 19.459], [8.979, 6.953, 23.7], [6.536, 10.448, 23.766], [7.681, 8.701, 23.333], [8.932, 5.202, 21.747], [8.697, 8.571, 19.238], [1.282, 3.45, 23.768], [8.978, 10.453, 23.71], [3.678, 1.697, 21.761], [4.49, 1.797, 17.73], [3.888, 7.562, 15.963], [3.635, 9.184, 14.931], [7.684, 1.699, 23.338], [10.344, 10.453, 22.235], [3.726, 3.446, 23.717], [1.206, 5.799, 15.561], [8.815, 1.792, 19.448], [6.206, 5.201, 21.947], [6.537, 3.454, 23.763], [1.285, 6.947, 23.763], [7.117, 3.611, 16.506], [8.977, 3.452, 23.703], [0.868, 3.394, 18.213], [3.678, 5.196, 21.761], [6.11, 3.178, 18.122], [0.96, 1.701, 21.952], [6.538, 6.952, 23.761], [9.422, 10.397, 19.812], [0.409, 7.987, 12.42], [6.48, 9.065, 16.986], [6.856, 10.198, 10.342], [10.136, 6.983, 20.134], [0.908, 4.066, 11.562], [7.247, 4.069, 11.269], [8.429, 8.908, 16.992], [8.674, 7.357, 12.106], [7.119, 2.037, 13.841], [7.596, 5.868, 16.272], [0.587, 1.203, 12.3], [7.586, 3.717, 19.461], [8.143, 1.495, 15.825], [6.711, 8.921, 19.003], [0.452, 4.992, 13.862], [1.7, 2.615, 14.385], [10.326, 5.247, 18.08], [9.483, 3.919, 12.08], [1.592, 9.614, 13.744]]}, "structure_after_r2SCAN": {"cell_angstrom": [10.5, 10.5, 29.0], "elements": "O O Si O Si O Si O O O O Si O Si O O Si O O O O O O Si O O O O Si O O O Si Si Si O O Si O O Si O Si O O Si Si O O Si O Si Si O Si Si O O O O O O O O O O O Si O O Si Si O O Hf Hf O O O Hf Hf O O O O Hf Hf O Hf O Hf Hf O O O O O O O Hf Hf O O O O O O O O O Hf Hf O O O Hf Hf O O Hf O Hf O O O O Hf O Hf Hf O Hf Hf O O O O O Hf O Hf O O O O Mg O O Mg Pm O Pm O Pm O O Pm O O Pm O O Pm", "tags": "0000110011101101010100000011000010000101101100111010111101000110010010101112212211121221222121112122111121111221121212222122211122211222121212211111111111111111111", "positions_angstrom": [[2.664, 7.051, 7.448], [5.564, 3.476, 7.92], [6.219, 0.589, 6.95], [2.446, 10.055, 8.86], [9.655, 8.348, 16.024], [7.535, 9.229, 12.597], [6.163, 3.412, 6.419], [1.375, 8.033, 5.416], [5.314, 0.462, 12.339], [7.048, 6.257, 10.266], [4.448, 5.739, 11.946], [8.824, 4.387, 7.237], [-0.186, 9.306, 14.947], [10.464, 1.189, 10.75], [7.292, 1.156, 8.062], [2.763, 7.821, 11.926], [5.41, 6.345, 5.926], [4.064, 7.151, 9.756], [6.736, 7.254, 5.616], [0.343, 10.241, 10.157], [0.376, 8.959, 7.667], [8.032, 5.595, 7.917], [9.531, 3.603, 8.478], [0.558, 3.048, 8.5], [3.46, 4.846, 8.498], [6.916, 9.828, 6.215], [9.284, 7.216, 9.943], [9.597, 6.816, 15.389], [0.179, 8.973, 6.069], [4.008, 6.889, 5.232], [3.392, 2.081, 8.52], [5.607, 4.732, 5.602], [3.919, 4.164, 11.847], [7.649, 8.38, 6.407], [3.836, 6.4, 8.375], [9.908, 4.815, 6.097], [5.872, 1.86, 5.953], [5.437, 1.835, 13.245], [5.21, 6.528, 7.524], [1.357, 7.926, 9.792], [9.227, 4.066, 13.374], [7.77, 8.082, 8.018], [4.196, 7.27, 11.349], [1.491, 5.667, 10.887], [9.162, 8.438, 5.77], [3.307, 0.58, 7.897], [8.022, 6.81, 9.034], [5.128, 3.386, 12.654], [0.773, 2.585, 10.076], [0.934, 4.253, 5.991], [4.393, 3.658, 10.378], [4.21, 3.451, 8.784], [7.408, 1.086, 9.706], [-0.233, 8.229, 17.568], [1.06, 9.287, 9.071], [6.251, 9.734, 11.767], [0.987, 2.714, 5.37], [6.608, 2.327, 10.275], [1.383, 4.032, 7.521], [1.86, 5.415, 5.358], [4.829, 0.07, 7.646], [2.511, 3.614, 12.343], [4.178, 1.757, 14.283], [2.594, 0.757, 6.442], [7.766, 3.491, 6.438], [8.931, 1.285, 10.29], [0.278, 0.039, 5.562], [2.464, 6.873, 5.828], [5.309, 8.368, 11.706], [0.528, 1.597, 7.751], [1.368, 7.191, 11.204], [1.073, 1.298, 6.221], [5.636, 7.191, 15.593], [4.808, 4.873, 17.493], [8.642, 5.097, 19.163], [2.104, 8.594, 22.894], [0.634, 8.597, 21.501], [4.086, 8.94, 17.079], [8.604, 8.605, 21.293], [2.106, 1.592, 22.894], [0.963, 6.665, 18.331], [1.319, 3.902, 15.941], [9.556, 2.058, 17.321], [0.958, 10.346, 23.315], [2.761, 7.214, 18.954], [2.105, 5.09, 22.892], [10.022, 3.344, 21.778], [4.468, 3.285, 19.589], [7.359, 5.096, 22.878], [3.403, 6.843, 23.264], [4.768, 6.845, 21.788], [3.952, 0.307, 15.681], [3.402, 10.344, 23.269], [6.998, 1.337, 17.852], [1.637, 1.81, 18.592], [7.74, 6.471, 18.083], [8.605, 1.595, 21.296], [2.658, 6.168, 14.328], [0.637, 5.093, 21.495], [4.766, 10.344, 21.791], [3.766, 5.27, 19.107], [1.871, 4.782, 18.647], [5.908, 0.053, 15.508], [1.802, 6.95, 16.527], [3.351, 8.598, 21.308], [9.483, 2.856, 14.407], [1.975, 0.642, 15.105], [8.015, 5.176, 13.552], [4.354, -0.111, 19.68], [5.88, 8.596, 21.495], [4.769, 3.344, 21.788], [3.423, 1.585, 19.175], [9.878, 3.343, 19.609], [5.882, 1.593, 21.502], [5.044, 6.72, 19.74], [10.024, 6.845, 21.777], [4.49, 8.524, 19.009], [8.655, 6.848, 23.246], [6.212, 10.343, 23.313], [7.357, 8.596, 22.88], [8.608, 5.097, 21.293], [8.448, 8.473, 18.764], [0.958, 3.345, 23.315], [8.654, 10.348, 23.256], [3.354, 1.592, 21.308], [4.248, 1.673, 17.329], [3.65, 7.422, 15.536], [3.401, 9.05, 14.53], [7.36, 1.594, 22.884], [10.02, 10.348, 21.781], [3.402, 3.34, 23.264], [0.951, 5.7, 15.127], [8.541, 1.687, 19.014], [5.882, 5.096, 21.494], [6.213, 3.348, 23.309], [0.961, 6.842, 23.309], [6.919, 3.534, 16.136], [8.653, 3.346, 23.249], [0.589, 3.296, 17.778], [3.354, 5.091, 21.308], [5.84, 3.078, 17.695], [0.636, 1.596, 21.499], [6.214, 6.847, 23.308], [9.164, 10.292, 19.387], [0.288, 7.757, 12.306], [6.241, 8.938, 16.512], [6.764, 10.188, 10.276], [9.826, 6.879, 19.68], [0.725, 4.116, 11.486], [6.959, 4.159, 11.278], [8.194, 8.875, 16.559], [8.552, 7.343, 12.032], [6.968, 2.041, 13.612], [7.324, 5.747, 15.849], [0.526, 1.166, 12.285], [7.298, 3.602, 19.046], [7.91, 1.425, 15.53], [6.46, 8.803, 18.551], [0.212, 4.825, 13.448], [1.497, 2.492, 14.1], [10.046, 5.138, 17.639], [9.21, 3.75, 11.775], [1.405, 9.562, 13.413]]}, "notes_on_the_results": {"known_limit": "Where our DFT code holds a lanthanide's 4f shell in the core, it uses pslibrary's PAW files with an added f projector. That projector was set by agreement with VASP, so a repeat in VASP isn't wholly independent. "}, "run_times": ["melt and quench of 2 cells with the learned potential PET-MAD, 64 runs (163 atoms): 2,687 to 6,973 s each on 4 vCPUs (AMD EPYC, Intel Xeon).", "r²SCAN relaxation in our DFT code, 128 runs (163 atoms): 160 to 1,145 s each on 16 vCPUs (AMD EPYC, Intel Xeon).", "HSE06 single point in our DFT code, 4 runs (163 atoms): 549 to 961 s each on 16 vCPUs (AMD EPYC, Intel Xeon)."]}